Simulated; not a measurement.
{"formula": "PdBr2", "space_group": "C2/c", "property": "band gap", "method": {"name": "HSE06, without phonons or spin–orbit coupling, but for the values that name the coupling", "program": "dft", "known_error": "In our tests on nine compounds of Pd, Pt or Ir without moments, none an oxide, fluoride or chloride, HSE06 missed the measured gap by 0.3 eV on average, either way."}, "notes": ["HSE06's band edges were sought on its k-mesh, at points where the ground state's bands lie at or near their edges, and where its own levels pointed to a narrower gap. So a place that symmetry doesn't fix is usually taken from those bands, and is only rough.", "Coordinates of k are in the reciprocal axes of the conventional cell.", "The remaining notes are on the crystal's structure and ground state.", "A real form can lie above another if it is made at high pressure or temperature. DFT can also misrank two forms, as r²SCAN puts rutile above anatase, and hcp Co above bcc."], "structure": {"cell": {"a": 12.847, "b": 3.917, "c": 6.519, "beta": 101.44}, "sites": [["Pd", "4a", 0, 0, 0], ["Br", "8f", 0.1327, 0.1881, 0.3019]], "relaxed_in": "r²SCAN+rVV10", "starting_structure": "a calculated one from the Materials Project"}, "values": {"band_gap_eV": 1.85, "gap_type": "indirect", "valence_top_at": "Γ", "conduction_bottom_at": "near k = (0.85, 0.02, −0.53)", "least_direct_gap_eV": 2.32, "least_direct_gap_at": "near k = (0.72, 0.02, −0.45)", "band_gap_with_spin_orbit_eV": 1.84}, "ground_state": {"method": "r²SCAN+rVV10", "program": "dft", "energy_above_hull_meV_per_atom": 21, "band_gap_eV": 0.76, "magnetic_order": "none"}, "notes_on_the_results": {"notes": ["The gap with spin–orbit coupling is HSE06's, less the 0.01 eV that the coupling takes from the gap in r²SCAN on this structure.", "The remaining notes are on the crystal's structure and ground state.", "The crystal lies 21 meV per atom above another structure of this formula, one built by analogy with a form of PdI₂, in space group P2_1/c."]}, "run_times": {"this_property": ["HSE06 single point with band energies (6 atoms, 96 k-points, bands at 7 k-points): 22 s on 16 vCPUs (AMD EPYC).", "r²SCAN single point, 2 runs (6 atoms): 7 s (72 k-points) and 9 s (240 k-points) on 4 vCPUs (AMD EPYC).", "r²SCAN single point with band energies (6 atoms, 128 k-points, bands at 226 k-points): 8 s on 16 vCPUs (AMD EPYC).", "r²SCAN single point with band energies, 2 runs (6 atoms, 128 k-points): 7 s (bands at 15 k-points) and 9 s (bands at 40 k-points) on 4 vCPUs (AMD EPYC).", "r²SCAN+SOC single point with band energies (6 atoms, 96 k-points, with a search for the band edges over many further k-points): 10 s on 16 vCPUs (AMD EPYC).", "Together these used 13 vCPU-minutes.", "Of these, the runs added for a study of the band edges with spin–orbit coupling (methods run: r²SCAN, r²SCAN+SOC) used 6.9 vCPU-minutes.", "A calculation may also rest on runs that weren't added for it."]}}